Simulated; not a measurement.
{"material": "GaN with Hf on 12.5% of the cation sites and compensating vacancies on 4.17% of the cation sites, stress-free", "series": ["Wurtzites with 6 Hf on cation sites and 2 cation vacancies, in a cell of 48 formula units, stress-free: the host changes", "GaN with 3n Hf on cation sites and n cation vacancies, in a cell of 48 formula units, stress-free: the number n changes", "GaN with 6 X on cation sites and 2 cation vacancies, in a cell of 48 formula units, stress-free: the element X changes"], "method": "Plane-wave PAW DFT in our DFT code, with static nuclei, in a neutral periodic cell of 48 formula units, Ga40Hf6N48. Structures were searched with the learned potential PET-MAD, which also proposed the steps, and relaxed on r²SCAN+rVV10's forces at the k-point (¼, ¼, ¼). Values in r²SCAN, PBEsol and LDA are each relaxed again in that functional, on its own lattice, and HSE06's are single points on the r²SCAN+rVV10 structures. Energies, gaps and charges are taken on four k-points that include Γ, after a search for lower electronic states, which also tries spin in the main method, and in the others if the gap is narrow. A gap is between the last filled and the first empty level there, a defect's included. The smooth cutoff is centred at 570 eV, or 510 eV in HSE06. The cell's size and c/a are free, and it keeps its hexagonal shape. The cations are in one fixed quasi-random arrangement. Coordinations are Hoppe's effective ones, with their weighted bond lengths. The dopants' and vacancies' sites aren't searched again in the reversed state, so it can differ in energy. Uniform reversal is a climbing elastic band on which the columns of atoms along c are held in step. The atoms are otherwise free. A barrier is its top over the starting state. That top wasn't tested for a second unstable direction, so a lower way may lie beside it. The polarisation is half the charge that a reversal moves along c, by Berry phases. Those phases, and the images' and the reversed state's energies, are at (¼, ¼, ¼). The steepest slope is the field along c at which the band's own path would run downhill throughout. Nothing is relaxed in a field, so it only estimates the intrinsic coercive field. Real films switch by nuclei and moving walls, at lower fields. The free path holds no atoms, and its barrier depends on the cell's size. It was searched with PET-MAD, on which its way between the saddles rests. The other methods have only the saddle that is highest in the main one.", "known_errors": ["The checks against measurements give mean differences, for r²SCAN+rVV10 unless another method is named. Our marks were set beforehand. A value's is in brackets, and changes between compositions or stresses have to be within 50% of their size, with 80% going the right way.", "The polarisation, against the remanent one of AlScN, AlBN, AlYN, AlGdN, GaScN and ZnMgO films: 7% off on 15 values (mark 10%); the changes are 37% off; 6 of 6 go the right way. This met our marks.", "The steepest slope of a uniform reversal's energy against its polarisation, in stress-free cells, against alloy films' coercive fields: 4.0 times as large on 9 values (mark 50%). This missed our marks. In clamped AlScN it's 6 times. Films switch by nuclei and moving walls.", "That slope's relative changes, against those of coercive fields: the changes are 39% off; 12 of 14 go the right way. This met our marks.", "Barriers have no measured values. Other dopants weren't checked, nor the effects of vacancies.", "VASP's r²SCAN+rVV10 differs by 1% on 6 barriers (of 228 meV per formula unit on average).", "In undoped crystals, on 24 barriers (of 409 meV per formula unit on average), the differences from the RPA are 3% for r²SCAN+rVV10, 4% for r²SCAN, 8% for PBEsol, 4% for LDA and 2% for HSE06.", "The free path is searched twice, the second time harder, and the lower sound one is kept. ", "Our DFT code warns that the Berry phases' mesh is coarse, but 2×2×4 k-points changed 7 polarisations by 0.2% at most.", "Another quasi-random arrangement of the dopants changed 12 uniform barriers by 4% on average, and 19 meV per formula unit at most."], "starting_state": {"r²SCAN+rVV10": {"a_A": 3.236, "c_A": 5.156, "c_over_a": 1.593, "mean_u": 0.3875, "least_and_most_buckling_of_a_column_A": [0.06, 0.66], "volume_per_cation_site_A3": 23.38, "by_element": {"Ga": {"coordination": 4.0, "bond_A": 1.948, "bader_charge_e": 1.66}, "Hf": {"coordination": 4.0, "bond_A": 2.054, "bader_charge_e": 2.36}, "N": {"coordination": 3.8, "bond_A": 1.958, "bader_charge_e": -1.68}}}, "gap_eV": {"r²SCAN+rVV10": 1.94, "HSE06": 2.82}}, "uniform_reversal": {"by the layered hexagonal structure": {"motion": "Each buckled layer flattens, and buckles the other way.", "barrier_meV_per_formula_unit": {"r²SCAN+rVV10": 308.5, "r²SCAN": 315.1, "PBEsol": 290.7, "LDA": 301.4, "HSE06": 309.9}, "polarisation_uC_per_cm2": {"r²SCAN+rVV10": 121.4, "r²SCAN": 121.1, "PBEsol": 121.1, "LDA": 123.4}, "steepest_slope_as_a_field_there_and_back_MV_per_cm": {"r²SCAN+rVV10": [27.0, 27.4], "r²SCAN": [26.9, 28.0], "PBEsol": [25.6, 26.1], "LDA": [26.8, 27.0]}, "reversed_state's_energy_meV_per_formula_unit": {"r²SCAN+rVV10": 0.1, "r²SCAN": -0.8, "PBEsol": -0.4, "LDA": 0.5}, "r²SCAN+rVV10": {"anions'_mean_travel_against_the_cations_A": 1.191, "effective_charge_of_an_anion_over_that_travel_e": -2.97, "images": {"charge_switched_uC_per_cm2": [0.0, 6.3, 16.2, 32.3, 57.1, 87.8, 121.7, 157.7, 188.6, 212.2, 227.3, 236.7, 242.7], "energy_meV_per_formula_unit": [0.0, 13.0, 50.9, 112.6, 196.6, 275.9, 308.7, 271.7, 189.2, 108.4, 49.5, 12.8, 0.1], "largest_force_left_eV_per_A": 0.05}}, "top": {"r²SCAN+rVV10": {"a_A": 3.352, "c_A": 4.694, "c_over_a": 1.401, "mean_u": 0.5017, "least_and_most_buckling_of_a_column_A": [-0.08, 0.01], "volume_per_cation_site_A3": 22.83, "by_element": {"Ga": {"coordination": 3.6, "bond_A": 1.949, "bader_charge_e": 1.7}, "Hf": {"coordination": 4.4, "bond_A": 2.071, "bader_charge_e": 2.38}, "N": {"coordination": 3.5, "bond_A": 1.965, "bader_charge_e": -1.71}}}, "gap_eV": {"r²SCAN+rVV10": 1.92, "HSE06": 2.73}}}}, "lowest_free_path_found": {"search": "PET-MAD relaxed 10 paths, towards 1 reversed state. The one that was kept, by its r²SCAN+rVV10 top, began as the route by the layered hexagonal structure, taken by single columns. It has 19 high summits in PET-MAD, of which r²SCAN+rVV10 refined 1.", "barrier_meV_per_formula_unit": {"r²SCAN+rVV10": 87.6, "r²SCAN": 83.0, "PBEsol": 82.3, "LDA": 87.8, "HSE06": 80.4}, "r²SCAN+rVV10": {"barrier_eV_per_cell": 4.2, "barrier_over_the_lowest_uniform_one": 0.28, "columns_at_the_top": {"under a fifth of the way": 6, "on their way": 3, "over four fifths of the way": 15}}, "top": {"r²SCAN+rVV10": {"a_A": 3.24, "c_A": 5.239, "c_over_a": 1.617, "mean_u": 0.5471, "least_and_most_buckling_of_a_column_A": [-0.7, 0.7], "volume_per_cation_site_A3": 23.81, "by_element": {"Ga": {"coordination": 3.9, "bond_A": 1.943, "bader_charge_e": 1.67}, "Hf": {"coordination": 4.0, "bond_A": 2.051, "bader_charge_e": 2.36}, "N": {"coordination": 3.7, "bond_A": 1.954, "bader_charge_e": -1.68}}}, "gap_eV": {"r²SCAN+rVV10": 1.93, "HSE06": 2.8}}}, "changes": {"from": "GaN, stress-free", "the barrier to uniform reversal by the layered hexagonal structure, in meV per formula unit": {"r²SCAN+rVV10": -181.7, "r²SCAN": -180.3, "PBEsol": -177.4, "LDA": -185.6, "HSE06": -179.8, "methods_agree_on_the_sign": "yes"}, "the barrier on the lowest free path found, in meV per formula unit": {"r²SCAN+rVV10": -38.6, "r²SCAN": -37.0, "PBEsol": -36.2, "LDA": -38.8, "HSE06": -36.0, "methods_agree_on_the_sign": "yes"}, "the polarisation that reverses by the layered hexagonal structure, in μC/cm²": {"r²SCAN+rVV10": -12.8, "r²SCAN": -12.4, "PBEsol": -12.6, "LDA": -13.2, "methods_agree_on_the_sign": "yes"}}, "r²SCAN+rVV10_structure_at_the_top_by_the_layered_hexagonal_structure": {"cell_A": [[10.055, 0.0, 0.0], [0.0, 11.61, 0.0], [0.0, 0.0, 9.389]], "fractional_positions": {"Ga": "0.9981 0.0001 0.9681; 0.1667 0.2487 0.9702; 0.0021 0.1628 0.2166; 0.1652 0.4173 0.2061; 0.9958 0.9991 0.4735; 0.1636 0.2513 0.4712; 0.0008 0.1674 0.7253; 0.1666 0.4137 0.7315; 0.0004 0.5019 0.9650; 0.1664 0.7497 0.9718; 0.0008 0.6696 0.2166; 0.1638 0.9177 0.2116; 0.0002 0.5004 0.4768; 0.1562 0.7508 0.4675; 0.9960 0.6679 0.7252; 0.1616 0.9203 0.7298; 0.3384 0.9993 0.9695; 0.5040 0.2566 0.0099; 0.3301 0.1643 0.2109; 0.5074 0.2545 0.4321; 0.3365 0.1663 0.7324; 0.3398 0.5017 0.9894; 0.4995 0.7543 0.9691; 0.3267 0.6760 0.2264; 0.4975 0.9144 0.2449; 0.5070 0.9131 0.6946; 0.6620 0.9981 0.9687; 0.8313 0.2464 0.9634; 0.6694 0.1524 0.2181; 0.6746 0.0029 0.4717; 0.8356 0.2460 0.4786; 0.6649 0.1627 0.7231; 0.8354 0.4183 0.7246; 0.6597 0.5033 0.9946; 0.8280 0.7485 0.9647; 0.8369 0.9170 0.2154; 0.6720 0.4949 0.4540; 0.8367 0.7510 0.4789; 0.6672 0.6681 0.7021; 0.8333 0.9170 0.7262", "Hf": "0.3301 0.0065 0.4734; 0.5071 0.4099 0.7217; 0.3373 0.4960 0.4357; 0.3339 0.6707 0.7061; 0.8363 0.4109 0.2177; 0.6589 0.6754 0.2486", "N": "0.0010 0.0000 0.2147; 0.1645 0.2507 0.2159; 0.0017 0.1641 0.4753; 0.1593 0.4137 0.4694; 0.9976 0.0025 0.7276; 0.1683 0.2485 0.7261; 0.9996 0.1670 0.9672; 0.1685 0.4172 0.9709; 0.0065 0.5061 0.2168; 0.1620 0.7545 0.2160; 0.9974 0.6638 0.4748; 0.1548 0.9130 0.4728; 0.0017 0.4992 0.7258; 0.1565 0.7566 0.7248; 0.9977 0.6677 0.9675; 0.1687 0.9186 0.9693; 0.3278 0.9989 0.2319; 0.5027 0.2316 0.2205; 0.3344 0.1814 0.4690; 0.5131 0.4127 0.4889; 0.3313 0.9991 0.7121; 0.5014 0.2385 0.7226; 0.3346 0.1667 0.9755; 0.5008 0.4169 0.9586; 0.3231 0.5095 0.2199; 0.4839 0.7568 0.2006; 0.3160 0.6650 0.4795; 0.5080 0.9301 0.4718; 0.3290 0.4949 0.7215; 0.5099 0.7536 0.7387; 0.3303 0.6656 0.9588; 0.4982 0.9202 0.9688; 0.6677 0.9893 0.2204; 0.8336 0.2349 0.2196; 0.6706 0.1682 0.4705; 0.8394 0.4117 0.4625; 0.6697 0.9990 0.7206; 0.8328 0.2518 0.7233; 0.6660 0.1658 0.9713; 0.8328 0.4153 0.9805; 0.6697 0.5030 0.2241; 0.8411 0.7547 0.2225; 0.6774 0.6602 0.4689; 0.8352 0.9161 0.4733; 0.6793 0.5048 0.7248; 0.8324 0.7514 0.7212; 0.6653 0.6670 0.9786; 0.8320 0.9157 0.9689"}}, "run_times": ["one route's r²SCAN+rVV10 relaxations and elastic bands in our DFT code, with starts and steps from PET-MAD (94 atoms): 906 s on 8 vCPUs (AMD EPYC).", "a search for paths with PET-MAD, and its r²SCAN+rVV10 saddles in our DFT code, 2 runs (94 atoms): 1,855 to 2,930 s each on 16 vCPUs (AMD EPYC).", "r²SCAN+rVV10 single points in our DFT code, with a search for lower electronic states and Bader charges (94 atoms): 944 s on 16 vCPUs (AMD EPYC).", "the phases, bands and saddle relaxed again in r²SCAN, in our DFT code, with steps from PET-MAD (94 atoms): 2,325 s on 8 vCPUs (Intel Xeon).", "r²SCAN single points in our DFT code, with a search for lower electronic states (94 atoms): 223 s on 16 vCPUs (AMD EPYC).", "the phases, bands and saddle relaxed again in PBEsol, in our DFT code, with steps from PET-MAD (94 atoms): 526 s on 8 vCPUs (Intel Xeon).", "PBEsol single points in our DFT code, with a search for lower electronic states (94 atoms): 44 s on 16 vCPUs (AMD EPYC).", "the phases, bands and saddle relaxed again in LDA, in our DFT code, with steps from PET-MAD (94 atoms): 1,422 s on 8 vCPUs (Intel Xeon).", "LDA single points in our DFT code, with a search for lower electronic states (94 atoms): 81 s on 16 vCPUs (AMD EPYC).", "HSE06 single points in our DFT code, with a search for lower electronic states (94 atoms): 1,073 s on 16 vCPUs (AMD EPYC).", "r²SCAN+rVV10 single points in our DFT code, with a search for lower electronic states and Berry phases (94 atoms): 275 s on 16 vCPUs (AMD EPYC).", "r²SCAN single points in our DFT code, with a search for lower electronic states and Berry phases (94 atoms): 447 s on 16 vCPUs (Intel Xeon).", "PBEsol single points in our DFT code, with a search for lower electronic states and Berry phases (94 atoms): 557 s on 16 vCPUs (Intel Xeon).", "LDA single points in our DFT code, with a search for lower electronic states and Berry phases (94 atoms): 221 s on 16 vCPUs (Intel Xeon)."]}